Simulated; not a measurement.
{"formula": "Fe2NiGaN", "space_group": "P4/mmm", "property": "relaxed structure and formation energy", "method": {"name": "r²SCAN", "program": "dft", "known_error": "On magnetic metals in our tests, it missed measured formation enthalpies by 0.08 eV per atom and volumes by 2% on average. Its competing phases and elements may have used any of our builds. Put on one zero, their energies agreed within 0.13 meV per atom in nine of ten, but about one magnetic run in fifty ended in another state."}, "notes": ["A learned potential took the relaxation's first steps, and DFT finished it. No distortion of lower symmetry was looked for, except any that an order of spins or orbitals brings, so the crystal may be unstable against one.", "The hull is built from a list of measured and predicted phases of these elements, in the same method. Most of those were relaxed by a learned potential and then loosely by DFT, which in a few left the potential's cell as it was.", "In our tests the cohesive energies of 22 transition metals missed by 0.4 eV per atom on average, and a compound carries its elements' errors in proportion.", "The states at the Fermi level are averaged over about 0.1 eV.", "Our list of phases has no other structure of this formula, so none was compared.", "r²SCAN can give a metal moments that are too large, or that the real one lacks, and can choose the wrong order."], "values": {"formation_energy_eV_per_atom": -0.157, "energy_above_hull_meV_per_atom": 152, "cohesive_energy_eV_per_atom": 4.48, "band_gap_eV": 0.0, "states_at_fermi_level_per_eV_per_atom": 0.19, "unenhanced_sommerfeld_coefficient_mJ_per_K2_per_mol_of_atoms": 0.44, "density_g_per_cm3": 7.75, "volume_Å3_per_atom": 10.89, "magnetic_order": "antiferromagnetic", "kind_of_order_is_decided_in_this_method": true, "net_moment_μB_per_formula_unit": 0.0, "dimensions_of_bonding": 3, "is_polar": false, "nearest_neighbours_Å": {"Ni–N": 1.88, "Fe–N": 1.9, "Fe–Ga": 2.67}, "neighbours": {"Fe": "2 N at 1.90 Å (180° apart), 4 Ni at 2.67 Å, 4 Ga at 2.67 Å and 4 Fe at 2.69 Å", "Ni": "2 N at 1.88 Å (180° apart), 8 Fe at 2.67 Å and 4 Ga at 2.69 Å", "Ga": "8 Fe at 2.67 Å and 4 Ni at 2.69 Å [cuboctahedron]", "N": "2 Ni at 1.88 Å and 4 Fe at 1.90 Å [NNi₂Fe₄ octahedron]"}, "shortest_distances_of_other_pairs_Å": {"Ni–Ni": 3.76, "Ga–Ga": 3.76}, "lowest_mixture_of_other_formulas": [{"formula": "GaN", "space_group": "P6_3mc", "share_of_atoms": 0.4, "formation_energy_eV_per_atom": -0.653, "structure_is_from": "the Materials Project"}, {"formula": "FeNi", "space_group": "P4/mmm", "share_of_atoms": 0.343, "formation_energy_eV_per_atom": -0.105, "structure_is_from": "the Materials Project"}, {"formula": "Fe8Ni", "space_group": "I4/mmm", "share_of_atoms": 0.257, "formation_energy_eV_per_atom": -0.044, "structure_is_from": "Alexandria"}], "energy_above_that_mixture_meV_per_atom": 152}, "structure": {"cell": {"a": 3.805, "c": 3.76}, "sites": [["Fe", "2e", 0, 0.5, 0.5], ["Ni", "1a", 0, 0, 0], ["Ga", "1c", 0.5, 0.5, 0], ["N", "1b", 0, 0, 0.5]], "relaxed_in": "r²SCAN", "before_relaxation": {"source": "a calculated one from the Alexandria database", "space_group": "P4/mmm", "cell": {"a": 3.784, "c": 3.822}, "sites": [["Fe", "2e", 0, 0.5, 0.5], ["Ni", "1a", 0, 0, 0], ["Ga", "1c", 0.5, 0.5, 0], ["N", "1b", 0, 0, 0.5]]}}, "notes_on_the_results": {"notes": ["The formation energy is relative to ferromagnetic bcc Fe, ferromagnetic fcc Ni, α-Ga and N₂ molecules.", "Its electrons could fill whole bands, but these overlap the next by at least 1.16 eV."]}, "run_times": {"relaxation_and_ground_state": ["The learned potential PET-OMat, first guess at the structure, which DFT may not use (5 atoms): 12 s on 4 vCPUs (AMD EPYC).", "r²SCAN single point, 17 runs: from 5 s (5 atoms, 810 k-points, light settings) to 18 s (5 atoms, 1,458 k-points, spin-polarised) on 4 vCPUs (AMD EPYC), summing to 3.4 min.", "r²SCAN single point, 2 runs (20 atoms, spin-polarised, light settings): 6 s (6×6×6 k-mesh) and 14 s (216 k-points) on 16 vCPUs (AMD EPYC).", "r²SCAN relaxation (5 atoms, 686 k-points, spin-polarised, 6 steps): 15 s on 4 vCPUs (AMD EPYC).", "r²SCAN relaxation, 2 runs (spin-polarised): 9 s (5 atoms, 686 k-points, 5 steps) and 11 s (10 atoms, 7×7×7 k-mesh, 6 steps) on 16 vCPUs (AMD EPYC).", "r²SCAN single point (5 atoms, 768 k-points, spin-polarised, light settings): 25 s on 4 vCPUs (AMD EPYC).", "r²SCAN single point with band energies (5 atoms, 1,458 k-points, bands at 559 k-points, spin-polarised): 11 s on 16 vCPUs (AMD EPYC).", "Together these used 31 vCPU-minutes."]}}